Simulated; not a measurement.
{"material": "amorphous Hf₀.₇Ti₀.₃O₂ on GaN", "family": "amorphous insulators on GaN and silicon carbide", "design": {"channel": "GaN", "host": "Hf", "guest": "Ti", "share": 0.3, "nitrogen": 0}, "what": "one cell of amorphous Hf₀.₇Ti₀.₃O₂", "formula": "Hf23Ti10O66", "method": "Quenched from the melt with the learned potential PET-MAD, which also gave the vibrations, and relaxed with its cell in r²SCAN (our DFT code). The gap with vibrations is from one snapshot, so its difference from the gap at rest is noisy. A gap is at Γ. It passes over one filled level for every 20 anions, and up to as many empty ones that are spread over fewer than ten atoms. The optical permittivity is from r²SCAN in VASP.", "check_against_measurements": {"summary": "Barriers for holes were compared with 18 photoemission values from three groups, mostly of simple oxides on GaN. A change of insulator within one group's values was 0.63 eV off, against 1.03 eV for predicting no change, but among the metal oxides alone it was hardly better than predicting no change. Barriers for electrons failed the same check (1.6 eV off, no better than no change), and oxynitrides, the interface's own dipole and the other properties are unchecked.", "properties": {"barrier for holes": {"bar": "missed, with an error in a change of 0.63 eV, where 0.5 was allowed and predicting no change gives 1.03", "least_change_taken_as_resolved": "0.65 eV"}}, "failed": {"barrier for electrons": "an error in a change of 1.63 eV, against a bar of 0.50 and 1.60 for predicting no change"}}, "known_limit": "Against 12 measured cases on GaN and SiC, ten of this method's conduction edges were within about 0.8 eV, as often high as low. MgO's was about 3 eV too low, and that of an oxide of Al and Ti 1.5 eV too high. So a change in the barrier for electrons between insulators was no better than predicting none.", "caveats": ["By our own rule, a cell is partly crystallised if its cations' strongest Bragg peak is over half a perfect crystal's. Glassy ones have 0.15 to 0.4 of it, and some lie between.", "The hybrid's gaps of these glasses can miss those of real films by about 2 eV either way. Silica's is 9.9 eV against a measured 8.9 (Afanas'ev and Stesmans, 2000), and MgO's barriers on GaN are 2.3 eV for holes and 0.1 for electrons, against a measured 1.2 and 2.8 (Supardan and colleagues, 2019)."], "quench_ps": 13.8, "partly_crystallised": false, "density_g_cm3": 7.421, "optical_permittivity_zz": 4.4, "gap_ev": {"r2scan": 3.721, "hse06": 4.944, "dielectric_dependent_pbe0": 5.491, "dielectric_dependent_pbe0_with_vibrations": 5.342}, "cations": {"Hf": {"anions_around": 6.478, "median_bond_angstrom": 2.122}, "Ti": {"anions_around": 5.1, "median_bond_angstrom": 1.894}}, "largest_force_left_ev_angstrom": 0.04, "structure_from_learned_potential": {"lattice_angstrom": [[10.967, 0.0, 0.0], [0.0, 10.967, 0.0], [0.0, 0.0, 10.967]], "sites_fractional": [["O", 0.8559, 0.0082, 0.0593], ["Hf", 0.9862, 0.5866, 0.3982], ["Hf", 0.3586, 0.7362, 0.9843], ["O", 0.402, 0.563, 0.9039], ["O", 0.784, 0.6889, 0.1145], ["O", 0.8531, 0.8974, 0.2877], ["O", 0.9309, 0.6948, 0.7232], ["Hf", 0.7876, 0.5875, 0.678], ["O", 0.5186, 0.9977, 0.4181], ["O", 0.8929, 0.1906, 0.6849], ["Hf", 0.9454, 0.8046, 0.1615], ["O", 0.7231, 0.9112, 0.8541], ["O", 0.0406, 0.6707, 0.2427], ["O", 0.5613, 0.9748, 0.6651], ["O", 0.2303, 0.3452, 0.9829], ["Hf", 0.7979, 0.4897, 0.0539], ["O", 0.5975, 0.0644, 0.0473], ["O", 0.3191, 0.4409, 0.63], ["Hf", 0.2606, 0.5947, 0.2382], ["O", 0.421, 0.8159, 0.7962], ["O", 0.491, 0.4566, 0.432], ["Hf", 0.5716, 0.0552, 0.223], ["O", 0.6072, 0.5276, 0.0492], ["O", 0.7965, 0.1822, 0.9076], ["Ti", 0.8252, 0.3254, 0.2924], ["O", 0.629, 0.5027, 0.6149], ["O", 0.1627, 0.4265, 0.1919], ["O", 0.8999, 0.4708, 0.2702], ["Ti", 0.5694, 0.5176, 0.8843], ["O", 0.2085, 0.7559, 0.8481], ["Hf", 0.2248, 0.0049, 0.1488], ["Ti", 0.7719, 0.286, 0.7699], ["O", 0.8916, 0.2459, 0.4383], ["O", 0.1096, 0.0969, 0.0444], ["O", 0.3019, 0.2481, 0.7879], ["O", 0.5492, 0.7585, 0.9839], ["O", 0.2108, 0.627, 0.0631], ["Hf", 0.0961, 0.4702, 0.0268], ["O", 0.7064, 0.1264, 0.316], ["O", 0.0041, 0.8201, 0.9935], ["O", 0.4959, 0.3959, 0.79], ["Ti", 0.7312, 0.0336, 0.9603], ["Hf", 0.0375, 0.6977, 0.8694], ["O", 0.4826, 0.1985, 0.5241], ["O", 0.4735, 0.2283, 0.2454], ["Hf", 0.6282, 0.5857, 0.447], ["Hf", 0.5623, 0.4041, 0.2529], ["O", 0.8572, 0.4143, 0.6861], ["Hf", 0.6033, 0.8202, 0.7664], ["Ti", 0.2021, 0.4058, 0.5096], ["O", 0.7332, 0.427, 0.8853], ["Hf", 0.3013, 0.4289, 0.818], ["O", 0.3902, 0.4561, 0.1998], ["O", 0.2976, 0.8944, 0.0301], ["Ti", 0.6102, 0.0679, 0.5482], ["O", 0.5246, 0.7302, 0.4614], ["O", 0.0269, 0.4565, 0.525], ["O", 0.7245, 0.7715, 0.6304], ["O", 0.2715, 0.7646, 0.3462], ["O", 0.4173, 0.7031, 0.1766], ["Ti", 0.2703, 0.8673, 0.7424], ["Hf", 0.2976, 0.2951, 0.16], ["O", 0.7692, 0.0024, 0.5224], ["Ti", 0.6147, 0.7099, 0.1296], ["O", 0.252, 0.0151, 0.4751], ["Hf", 0.0572, 0.0965, 0.6987], ["O", 0.6197, 0.5871, 0.2646], ["Hf", 0.446, 0.8244, 0.3324], ["Hf", 0.9488, 0.1719, 0.0352], ["O", 0.97, 0.9409, 0.7292], ["Hf", 0.5036, 0.3659, 0.5987], ["Hf", 0.8875, 0.8626, 0.5936], ["Hf", 0.8729, 0.0575, 0.3612], ["O", 0.1393, 0.5196, 0.8465], ["O", 0.9987, 0.7575, 0.4809], ["O", 0.1844, 0.5428, 0.4045], ["O", 0.9211, 0.184, 0.2199], ["Hf", 0.1436, 0.8743, 0.4337], ["O", 0.7186, 0.3476, 0.1547], ["O", 0.3867, 0.9932, 0.2499], ["Ti", 0.951, 0.3127, 0.5743], ["O", 0.002, 0.9965, 0.4953], ["O", 0.2147, 0.0245, 0.7839], ["O", 0.9491, 0.58, 0.9821], ["O", 0.6952, 0.3813, 0.3832], ["Hf", 0.3572, 0.1309, 0.3971], ["O", 0.6529, 0.2426, 0.6686], ["O", 0.2134, 0.8198, 0.6026], ["O", 0.815, 0.5963, 0.4898], ["O", 0.0586, 0.1912, 0.8549], ["O", 0.2864, 0.3073, 0.4204], ["O", 0.654, 0.6393, 0.8048], ["O", 0.3318, 0.1498, 0.0397], ["Ti", 0.2288, 0.1622, 0.9046], ["O", 0.1077, 0.2529, 0.5921], ["O", 0.0949, 0.9174, 0.2487], ["O", 0.5958, 0.8586, 0.2187], ["O", 0.2263, 0.1623, 0.2592], ["O", 0.9445, 0.3589, 0.0373]]}, "structure_after_r2scan": {"lattice_angstrom": [[10.927, 0.107, 0.171], [0.107, 10.82, -0.21], [0.171, -0.21, 10.682]], "sites_fractional": [["O", 0.8583, 0.9918, 0.0605], ["Hf", 0.9781, 0.5827, 0.3862], ["Hf", 0.3594, 0.7306, 0.9714], ["O", 0.4154, 0.5479, 0.9164], ["O", 0.7828, 0.6943, 0.1108], ["O", 0.8264, 0.8898, 0.2972], ["O", 0.9245, 0.7031, 0.7269], ["Hf", 0.8007, 0.5813, 0.6671], ["O", 0.5127, 0.0111, 0.421], ["O", 0.9153, 0.1862, 0.6829], ["Hf", 0.9305, 0.8102, 0.1589], ["O", 0.7513, 0.909, 0.8168], ["O", 0.0342, 0.681, 0.2404], ["O", 0.5512, 0.9723, 0.6842], ["O", 0.2388, 0.3394, 0.9888], ["Hf", 0.8048, 0.487, 0.0715], ["O", 0.602, 0.0546, 0.0424], ["O", 0.328, 0.4425, 0.6273], ["Hf", 0.2561, 0.6063, 0.2315], ["O", 0.4254, 0.7822, 0.782], ["O", 0.4851, 0.4952, 0.4329], ["Hf", 0.5671, 0.0716, 0.2258], ["O", 0.6123, 0.5328, 0.0578], ["O", 0.8051, 0.1622, 0.9035], ["Ti", 0.7996, 0.309, 0.2988], ["O", 0.6323, 0.5192, 0.6128], ["O", 0.1517, 0.4383, 0.1988], ["O", 0.8802, 0.4662, 0.2575], ["Ti", 0.5862, 0.5035, 0.883], ["O", 0.2132, 0.7545, 0.8407], ["Hf", 0.2131, 0.0015, 0.1611], ["Ti", 0.7802, 0.2705, 0.7664], ["O", 0.8921, 0.2469, 0.4389], ["O", 0.1104, 0.0792, 0.038], ["O", 0.3248, 0.2335, 0.7898], ["O", 0.5563, 0.7719, 0.9735], ["O", 0.2095, 0.6273, 0.0542], ["Hf", 0.0979, 0.4636, 0.0217], ["O", 0.7129, 0.1312, 0.3089], ["O", 0.0143, 0.8161, 0.9939], ["O", 0.5095, 0.3919, 0.7727], ["Ti", 0.7398, 0.0167, 0.9546], ["Hf", 0.043, 0.6909, 0.865], ["O", 0.465, 0.2034, 0.5407], ["O", 0.4691, 0.238, 0.2497], ["Hf", 0.6188, 0.6302, 0.4642], ["Hf", 0.5529, 0.4286, 0.2569], ["O", 0.8593, 0.407, 0.6893], ["Hf", 0.6064, 0.8093, 0.7732], ["Ti", 0.2082, 0.4271, 0.5072], ["O", 0.7301, 0.4, 0.8959], ["Hf", 0.3179, 0.4163, 0.8177], ["O", 0.3837, 0.4616, 0.1959], ["O", 0.3024, 0.8861, 0.0444], ["Ti", 0.6008, 0.069, 0.5671], ["O", 0.4921, 0.76, 0.4734], ["O", 0.0273, 0.4641, 0.5223], ["O", 0.7091, 0.7566, 0.6155], ["O", 0.2546, 0.7955, 0.3148], ["O", 0.4238, 0.6998, 0.1733], ["Ti", 0.2821, 0.8511, 0.7242], ["Hf", 0.29, 0.2959, 0.1795], ["O", 0.7592, 0.0048, 0.5323], ["Ti", 0.6118, 0.7153, 0.1249], ["O", 0.227, 0.026, 0.5088], ["Hf", 0.0894, 0.0886, 0.6789], ["O", 0.63, 0.6036, 0.2783], ["Hf", 0.437, 0.8386, 0.3249], ["Hf", 0.9533, 0.1626, 0.0279], ["O", 0.9986, 0.9411, 0.7321], ["Hf", 0.5203, 0.3758, 0.5761], ["Hf", 0.8763, 0.8762, 0.6179], ["Hf", 0.881, 0.0494, 0.3558], ["O", 0.1497, 0.5107, 0.8393], ["O", 0.9823, 0.7618, 0.4875], ["O", 0.1862, 0.5671, 0.4087], ["O", 0.9176, 0.1816, 0.2138], ["Hf", 0.1259, 0.8692, 0.4411], ["O", 0.7063, 0.3444, 0.1586], ["O", 0.3766, 0.0073, 0.2618], ["Ti", 0.9658, 0.3104, 0.5718], ["O", 0.9916, 0.0018, 0.5062], ["O", 0.2379, 0.0112, 0.7768], ["O", 0.9491, 0.5736, 0.9779], ["O", 0.6654, 0.358, 0.4], ["Hf", 0.3397, 0.135, 0.4174], ["O", 0.6649, 0.2292, 0.6581], ["O", 0.2177, 0.7971, 0.585], ["O", 0.8135, 0.5901, 0.4766], ["O", 0.0809, 0.1874, 0.8475], ["O", 0.2914, 0.3285, 0.4001], ["O", 0.6768, 0.6294, 0.8156], ["O", 0.3257, 0.1418, 0.0572], ["Ti", 0.2413, 0.1526, 0.9061], ["O", 0.1272, 0.2621, 0.5822], ["O", 0.0572, 0.9432, 0.2636], ["O", 0.5888, 0.8674, 0.2155], ["O", 0.2078, 0.1624, 0.2771], ["O", 0.9489, 0.3501, 0.0303]]}, "run_times": ["r²SCAN and HSE06 on the channel's crystal in our DFT code (4 atoms): 11 s on 16 vCPUs (Intel Xeon).", "melt, quench and vibrations of the glass with PET-MAD, 6 runs (99 atoms): 1,071 to 1,687 s each on 4 vCPUs (AMD EPYC, Intel Xeon).", "r²SCAN relaxation of the glass in our DFT code, 6 runs (99 atoms): 210 to 593 s each on 16 vCPUs (AMD EPYC).", "levels of the glass in our DFT code, once with HSE06 and twice with dielectric-dependent PBE0, 6 runs (99 atoms): 359 to 707 s each on 16 vCPUs (AMD EPYC, Intel Xeon).", "melt and quench of the insulator on the channel with PET-MAD, 10 runs (285 atoms): 760 to 2,083 s each on 16 vCPUs (AMD EPYC, Intel Xeon).", "r²SCAN relaxation of the stack in our DFT code, 10 runs (375 atoms): 418 to 1,786 s each on 16 vCPUs (AMD EPYC, Intel Xeon)."]}